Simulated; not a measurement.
{"formula": "Zr3GaC2", "space_group": "P6_3/mmc", "property": "orbital make-up of the electronic states", "method": {"name": "r²SCAN, with Löwdin's projections of the states", "program": "our DFT code", "known_error": "In our tests on 61 crystals, our DFT code and VASP agreed within 0.05 eV on a centre and 1 point on a share nine times in ten, but another choice of orbitals often changes a share by 10 to 60% of itself, and typically moves a centre by 0.1 eV, or by 0.3 for an early metal's d and 0.7 for a metal's p."}, "notes": ["Our DFT code projects the states on free atoms' orbitals, made orthogonal by Löwdin's method, and our own script averages over energy, so counts and shares are approximate.", "A shell's centre is the mean energy of the middle 80% of its filled states, over all its element's atoms, and its marks are the means around their 10% and 90% points. Its count includes its share of the bonds, so a formally empty shell has one too.", "Energies are from the Fermi level, and states are counted down to −17 eV. A shell may have gaps between its marks, so its centre is a mean and needn't be a level. Weight in a distant band can pull a mark far out, and the centre too.", "Densities of states are of both spins, and are converged to about 5%, except beside narrow peaks and in dips. Those at the Fermi level are averaged over about 0.1 eV, so beside a steep edge they take in its tail.", "The rest of the states lies in shells that aren't named, such as most elements' outer s, or in no orbital, as between the atoms. Most metals' empty p shells aren't projected on, so their neighbours' counts and shares take in part of that weight."], "values": {"filled_shells": {"Zr 4d": {"electrons_per_atom": 2.8, "centre_eV": null, "lower_mark_eV": null, "upper_mark_eV": -0.7}, "Ga 4s": {"electrons_per_atom": 1.3, "centre_eV": -5.63, "lower_mark_eV": -7.6, "upper_mark_eV": -2.8}, "Ga 4p": {"electrons_per_atom": 2.2, "centre_eV": -1.73, "lower_mark_eV": -5.7, "upper_mark_eV": -0.5}, "C 2p": {"electrons_per_atom": 3.3, "centre_eV": -2.94, "lower_mark_eV": -4.3, "upper_mark_eV": -1.8}}, "states_at_the_fermi_level_per_eV_per_atom": 0.24, "mean_states_per_eV_per_atom_in_ranges_from_the_fermi_level": {"−1.5 to 0 eV": 0.48, "−0.3 to 0 eV": 0.27, "0 to 0.3 eV": 0.22, "0 to 1.5 eV": 0.28}, "shares_at_the_fermi_level_percent": {"Zr 4d": 74, "Ga 4p": 15, "C 2p": 6, "Ga 4s": 2, "the rest": 3}, "states_at_the_fermi_level_per_eV_per_atom_of_its_element": {"Zr 4d": 0.36, "Ga 4s": 0.025, "Ga 4p": 0.22, "C 2p": 0.045}}, "structure": {"cell": {"a": 3.345, "c": 19.485}, "sites": [["Zr", "2a", 0, 0, 0], ["Zr", "4f", "1/3", "2/3", 0.1333], ["Ga", "2b", 0, 0, 0.25], ["C", "4f", "1/3", "2/3", 0.5726]], "relaxed_in": "r²SCAN", "starting_structure": "a calculated one, made by putting other elements into a structure from the Materials Project or the Crystallography Open Database and relaxing it with the learned potential PET-OMat"}, "ground_state": {"method": "r²SCAN", "program": "our DFT code", "energy_above_hull_meV_per_atom": 0, "magnetic_order": "none"}, "notes_on_the_results": {"notes": ["Part of Zr 4d lies far down, among the s bands, which pull its lower mark down to −7.9 eV, and can pull its centre too, which comes out at −2.72 eV, so neither is given as a value.", "Within 1.5 eV of the Fermi level the density of states, per eV and atom and averaged over about 0.1 eV, is highest (0.90) at −1.00 eV. It stays above half of that from −1.23 to −0.68 eV. Within 1.5 eV of the Fermi level it is lowest (0.19) at +0.35 eV."]}, "run_times": {"this_property": ["Our DFT code, r²SCAN single point with density of states (12 atoms, 432 k-points, 2,116-point k-mesh for the density of states): 16 s on 16 vCPUs (AMD EPYC)."]}}